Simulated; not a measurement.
{"formula": "CsSnCl3", "space_group": "Pm-3m", "property": "relaxed structure and ground state", "method": {"name": "HSEsol", "program": "dft", "in_general": "The crystal is relaxed with density functional theory in a plane-wave PAW code, using HSEsol, a hybrid of PBEsol with a quarter of exact exchange at short range, with spin. DFT starts from a learned potential's guess (PET-MAD or PET-OMat) where that lies near the starting structure, and from the starting structure too where the guess goes far. A few collinear magnetic orders are tried wherever a moment survives, and the relaxation keeps the starting symmetry unless such an order lowers it. All this is at 0 K, for perfectly ordered crystals, without zero-point energy, spin–orbit coupling, a Hubbard U or long-range dispersion forces. Here r²SCAN relaxes each crystal first and searches its magnetic orders. HSEsol then relaxes it again on a coarser k-mesh, and its energy is corrected to the usual mesh by the change that r²SCAN shows between the two. In HSE06, where we tested it, that leaves an error of about 2 meV per atom in an insulator, and up to 20 in a metal. Where both functionals give a crystal no moments and a gap of over 0.15 eV, and r²SCAN shows that the coarser mesh displaces its structure, that is corrected in the same way.", "caveats": ["HSEsol keeps HSE06's screening length, which HSE06's authors chose partly by its agreement with 13 solids' measured band gaps, and this crystal may have been among them."]}, "values": {"volume_Å3_per_atom": 33.63, "density_g_per_cm3": 3.54, "formation_energy_eV_per_atom": -1.519, "band_gap_eV": 1.06, "least_direct_gap_eV": 1.06, "magnetic_order": "none"}, "structure": {"cell": {"a": 5.519}, "sites": [["Cs", "1a", 0, 0, 0], ["Sn", "1b", 0.5, 0.5, 0.5], ["Cl", "3c", 0, 0.5, 0.5]], "relaxed_in": "HSEsol", "starting_structure": "a calculated one from the Materials Project", "before_relaxation": {"space_group": "Pm-3m", "cell": {"a": 5.565}, "sites": [["Cs", "1a", 0, 0, 0], ["Sn", "1b", 0.5, 0.5, 0.5], ["Cl", "3c", 0, 0.5, 0.5]]}}, "notes_on_the_results": {"notes": ["Relaxed CsSnCl₃: space group Pm-3m, 5 atoms in the primitive cell, 33.63 Å³ per atom, 3.54 g/cm³", "Neighbours: Cs has 12 Cl at 3.90 Å [CsCl₁₂ cuboctahedron]. Sn has 6 Cl at 2.76 Å [SnCl₆ octahedron]. Cl has 2 Sn at 2.76 Å (180° apart) and 4 Cs at 3.90 Å.", "Formation energy: −1.519 eV per atom, from bcc Cs (space group Im-3m), grey Sn (space group Fd-3m) and Cl₂ molecules.", "Magnetism: no moments.", "r²SCAN had relaxed the crystal to 34.48 Å³ per atom.", "Band gap (HSEsol): 1.06 eV, direct, at R. On this structure r²SCAN's gap is 0.84 eV, and direct."]}, "run_times": {"this_calculation": ["r²SCAN single point, 3 runs (5 atoms): from 3 s (54 k-points) to 4 s (256 k-points) on 4 vCPUs (Intel Xeon 6975P-C), summing to 11 s.", "r²SCAN relaxation, 2 runs (5 atoms): 3 s (108 k-points, 2 steps) and 4 s (256 k-points, 4 steps) on 4 vCPUs (AMD EPYC 9R45).", "HSEsol relaxation (5 atoms, 54 k-points, 4 steps): 31 s on 16 vCPUs (AMD EPYC).", "r²SCAN single point with band energies, 2 runs (5 atoms, 128 k-points): 4 s (bands at 2 k-points) and 11 s (bands at 48 k-points) on 4 vCPUs (Intel Xeon).", "HSEsol single point with band energies (5 atoms, 5×5×5 k-mesh, bands at 1 k-point): 12 s on 16 vCPUs (AMD EPYC).", "Together these used 14 vCPU-minutes."]}}